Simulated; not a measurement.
{"formula": "RbK2InSb2", "space_group": "Ibam", "property": "Bader charges", "method": {"name": "r²SCAN+rVV10, with Bader's analysis of the density", "program": "our DFT code", "known_error": "In our tests on over 100 crystals, our DFT code's and VASP's mean charges of an element differed by 0.01 e in the median, and by about 0.3 e at most, in perchlorates, where our DFT code's match a calculation with all the electrons."}, "notes": ["A Bader charge is not an oxidation state: in a salt it's usually smaller, and in an alloy it also counts how the atoms share the space.", "Our own script averages the atoms' charges, and gives any maximum of the density on a bond between two like atoms of a non-metal or metalloid to those atoms.", "The values leave out spin–orbit coupling.", "The remaining notes are on the crystal's structure and ground state.", "Without spin–orbit coupling, a narrow gap in r²SCAN+rVV10 of a compound of Sb, Te, Hg or Tl can be too wide as well as too narrow.", "With spin–orbit coupling a gap in r²SCAN+rVV10 is usually too narrow, so it needn't be nearer the real one than the gap without."], "values": {"mean_charges_e": {"Rb": 0.71, "K": 0.77, "In": 0.38, "Sb": -1.31}, "mean_basin_volumes_Å3": {"Rb": 33.4, "K": 26.5, "In": 25.8, "Sb": 62.6}}, "structure": {"cell": {"a": 8.885, "b": 14.828, "c": 7.457}, "sites": [["Rb", "4a", 0, 0, 0.25], ["K", "8j", 0.1816, 0.3227, 0], ["In", "4b", 0.5, 0, 0.25], ["Sb", "8j", 0.188, 0.6001, 0]], "relaxed_in": "r²SCAN+rVV10", "starting_structure": "a calculated one from the Open Quantum Materials Database"}, "ground_state": {"method": "r²SCAN+rVV10", "program": "our DFT code", "energy_above_hull_meV_per_atom": 24, "magnetic_order": "none"}, "notes_on_the_results": {"notes": ["The basins leave out 3% of the cell, where the density is under 0.001 electrons per bohr³."]}, "run_times": {"this_property": ["Our DFT code, r²SCAN+rVV10 single point with Bader charges (12 atoms, 75 k-points): 29 s on 4 vCPUs (Intel Xeon)."]}}